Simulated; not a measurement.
{"pair": "In–Hg", "atomic_numbers": [49, 80], "series": ["Short-range repulsion between In and another atom", "Short-range repulsion between Hg and another atom"], "about": "The energy of two neutral atoms as they're pushed together, over that of the separate atoms in the same method. It sets how an ion scatters and slows in plasma etching, sputtering and implantation. Each value is that of the lowest electronic state found with the nuclei at rest. A real collision can be too fast to stay in that state, and can eject electrons, and in a solid the neighbours change the last few eV.", "method": "All-electron calculations in PySCF, spin-unrestricted, with scalar relativity (spin-free X2C), Gaussian nuclei, density fitting and no spin–orbit coupling. The basis is Dyall's uncontracted all-electron triple-zeta one, to which we added even-tempered diffuse functions, and d and f functions in its gaps. It has no counterpoise correction. Of the functionals, r²SCAN is the main one, and only ωB97M-V has a term for dispersion.", "search": "At each distance r²SCAN searched the spins and the numbers of filled σ, π, δ and φ orbitals, in the like double-zeta basis, with real orbitals and the symmetry C2v. It moved one electron at a time, tried the neighbouring distances' configurations and orbitals, and tried opposite spins on the two atoms. The other methods ranked up to twelve of its configurations within 2 eV of its lowest, in that basis. Its own lowest few and each of theirs were then run in the triple-zeta basis, where each method gives its lowest. They all start from r²SCAN's orbitals, so they can miss a state that it puts higher or lacks, as where Hartree–Fock would part the two spins further, or slide into another of the same symmetry. No solution's stability was tested, so one may be a saddle point, and too high. For each free atom, up to eight within 2 eV were run in every method. A d-block atom was also run from every high-spin filling of its s and d orbitals, and of their hybrids. Under about 100 eV, Hartree–Fock then made a like search of its own for the pair, and gives the lower of its two results. MP2 and CCSD(T) weren't run on that search's states.", "correlated_methods": "CCSD(T) is unrestricted MP2 in the triple-zeta basis, plus the difference between CCSD(T) and MP2 in the double-zeta one, without its highest empty orbitals. For the pair it's the lowest over the configurations that are lowest in r²SCAN, ωB97M-V or MP2. A run with an amplitude over 0.6 has broken down, and isn't counted, for the pair or for an atom. CCSD(T) also needs the same Hartree–Fock determinant in both bases. So under 100 eV it isn't given where a jump in the difference between their MP2 correlation energies suggests otherwise, as at about 0.2% of points. MP2 and CCSD(T) correlate the outer 25 of the 129 electrons, and are given only at distances where a gap still lies between those and the rest. In MP2 tests of four heavy pairs that freeze shallow shells, that raised the repulsion by up to 4% at 20 to 110 eV, and by up to 16% at a few eV.", "formulas": "ZBL, Kr–C and Molière aren't calculations of this pair. They're the general screened Coulomb formulas that simulators of sputtering and implantation use, with the last two on Firsov's screening length, as in SDTrimSP's manual (Mutzke et al., report IPP 2019-02).", "numerical_checks": "A sample of 89 pairs was searched again, about twice as widely. Atoms with open d shells are the hardest to search, and there is one such atom in 39 of those pairs, and two in 14. Of the sample's 1845 distances, the second search was over 0.05 eV lower at 5 (at worst by 0.08 eV, for Mg–La at 2.2 Å, or 4% of its energy of 2.11 eV), and the first at 4 (at worst by 0.12 eV, for Br–Zr at 2 Å, or 7.1% of its energy of -1.67 eV). At 24 test geometries of 12 pairs, a much finer grid, exact integrals on the same density, and dropping fewer nearly dependent functions each moved r²SCAN's repulsion by at most 0.004 eV, and at most 0.7%.", "lab_check": "This sort of pair hasn't been checked against measurements, which we have only for pairs of noble gases. Pairs of noble gases missed our check against 26 curves of 14 pairs, which were fitted to the scattering of fast beams between 1954 and 1974, and mostly come from one review (Leonas, Sov. Phys. Usp. 15, 266 (1973)). At the middles of those curves, from 0.4 to 78 eV, r²SCAN's closest approach is off by a mean 5.4% (the mark was 5%, the signed mean is +3.7% and the worst 13%), CCSD(T)'s by 5.4% and the ZBL formula's by 9.7%. In its changes between pairs, of a mean 0.61 Å, r²SCAN is off by 21% (the mark was a third), with the right sign in 219 of the 222 over 0.1 Å.", "free_atoms_in_r²SCAN": {"In": {"spin": 1, "highest_filled_level_eV": -3.06}, "Hg": {"spin": 0, "highest_filled_level_eV": -7.01}}, "energies_eV": [{"distance_Å": 0.4, "r²SCAN": 8563.3, "LDA": 8541.1, "PBE0": 8557.5, "ωB97M-V": 8562.3, "Hartree–Fock": 8572.5, "ZBL": 9375.1, "Kr–C": 8127.5, "Molière": 9867.0}, {"distance_Å": 0.45, "r²SCAN": 5977.6, "LDA": 5959.4, "PBE0": 5973.5, "ωB97M-V": 5977.4, "Hartree–Fock": 5986.7, "ZBL": 6600.3, "Kr–C": 5647.2, "Molière": 7121.6}, {"distance_Å": 0.5, "r²SCAN": 4318.8, "LDA": 4303.2, "PBE0": 4315.8, "ωB97M-V": 4319.2, "Hartree–Fock": 4328.6, "ZBL": 4753.8, "Kr–C": 4013.3, "Molière": 5217.2}, {"distance_Å": 0.6, "r²SCAN": 2418.1, "LDA": 2406.2, "PBE0": 2416.4, "ωB97M-V": 2419.3, "Hartree–Fock": 2428.0, "ZBL": 2599.6, "Kr–C": 2137.8, "Molière": 2890.7}, {"distance_Å": 0.7, "r²SCAN": 1400.0, "LDA": 1390.3, "PBE0": 1398.6, "ωB97M-V": 1401.0, "Hartree–Fock": 1409.1, "ZBL": 1498.8, "Kr–C": 1200.7, "Molière": 1650.3}, {"distance_Å": 0.8, "r²SCAN": 833.2, "LDA": 826.1, "PBE0": 832.5, "ωB97M-V": 834.2, "Hartree–Fock": 840.6, "ZBL": 899.1, "Kr–C": 700.2, "Molière": 962.3}, {"distance_Å": 0.9, "r²SCAN": 516.5, "LDA": 511.1, "PBE0": 516.1, "ωB97M-V": 517.4, "Hartree–Fock": 522.4, "MP2": 519.2, "CCSD(T)": 520.2, "ZBL": 556.7, "Kr–C": 419.4, "Molière": 570.1}, {"distance_Å": 1.0, "r²SCAN": 330.2, "LDA": 325.9, "PBE0": 330.1, "ωB97M-V": 331.0, "Hartree–Fock": 335.4, "MP2": 332.1, "CCSD(T)": 333.1, "ZBL": 354.1, "Kr–C": 256.1, "Molière": 342.0}, {"distance_Å": 1.1, "r²SCAN": 215.2, "LDA": 211.6, "PBE0": 215.2, "ωB97M-V": 216.0, "Hartree–Fock": 219.7, "MP2": 216.5, "CCSD(T)": 217.4, "ZBL": 230.6, "Kr–C": 158.7, "Molière": 207.2}, {"distance_Å": 1.2, "r²SCAN": 142.1, "LDA": 139.3, "PBE0": 142.3, "ωB97M-V": 143.0, "Hartree–Fock": 146.1, "MP2": 142.7, "CCSD(T)": 143.9, "ZBL": 153.4, "Kr–C": 99.46, "Molière": 126.6}, {"distance_Å": 1.3, "r²SCAN": 92.99, "LDA": 90.87, "PBE0": 93.25, "ωB97M-V": 93.87, "Hartree–Fock": 95.94, "MP2": 93.12, "CCSD(T)": 94.15, "ZBL": 104.1, "Kr–C": 62.87, "Molière": 77.9}, {"distance_Å": 1.4, "r²SCAN": 61.05, "LDA": 59.46, "PBE0": 61.33, "ωB97M-V": 61.83, "Hartree–Fock": 63.15, "MP2": 60.95, "CCSD(T)": 61.82, "ZBL": 71.81, "Kr–C": 40.02, "Molière": 48.22}, {"distance_Å": 1.5, "r²SCAN": 40.14, "LDA": 38.54, "PBE0": 40.38, "ωB97M-V": 40.71, "Hartree–Fock": 41.84, "MP2": 39.88, "CCSD(T)": 40.63, "ZBL": 50.34, "Kr–C": 25.62, "Molière": 30.0}, {"distance_Å": 1.6, "r²SCAN": 26.19, "LDA": 24.87, "PBE0": 26.48, "ωB97M-V": 26.74, "Hartree–Fock": 27.97, "MP2": 25.93, "CCSD(T)": 26.61, "ZBL": 35.79, "Kr–C": 16.48, "Molière": 18.74}, {"distance_Å": 1.8, "r²SCAN": 11.02, "LDA": 10.06, "PBE0": 11.32, "ωB97M-V": 11.51, "Hartree–Fock": 12.73, "MP2": 10.85, "CCSD(T)": 11.37, "ZBL": 18.75, "Kr–C": 6.903, "Molière": 7.403}, {"distance_Å": 2.0, "r²SCAN": 4.413, "LDA": 3.689, "PBE0": 4.696, "ωB97M-V": 4.848, "Hartree–Fock": 5.873, "MP2": 4.371, "CCSD(T)": 4.748, "ZBL": 10.2, "Kr–C": 2.929, "Molière": 2.96}, {"distance_Å": 2.2, "r²SCAN": 1.544, "LDA": 0.982, "PBE0": 1.785, "ωB97M-V": 1.912, "Hartree–Fock": 2.769, "MP2": 1.569, "CCSD(T)": 1.859, "ZBL": 5.715, "Kr–C": 1.255, "Molière": 1.196}, {"distance_Å": 2.4, "r²SCAN": 0.328, "LDA": -0.118, "PBE0": 0.522, "ωB97M-V": 0.631, "Hartree–Fock": 1.335, "MP2": 0.365, "CCSD(T)": 0.609, "ZBL": 3.269, "Kr–C": 0.543, "Molière": 0.487}, {"distance_Å": 2.6, "r²SCAN": -0.15, "LDA": -0.508, "PBE0": 0.0, "ωB97M-V": 0.091, "Hartree–Fock": 0.658, "MP2": -0.096, "CCSD(T)": 0.09, "ZBL": 1.9, "Kr–C": 0.236, "Molière": 0.2}, {"distance_Å": 2.8, "r²SCAN": -0.301, "LDA": -0.592, "PBE0": -0.189, "ωB97M-V": -0.118, "Hartree–Fock": 0.331, "MP2": -0.245, "CCSD(T)": -0.105, "ZBL": 1.117, "Kr–C": 0.103, "Molière": 0.082}], "closest_approach": {"about": "The turning point of a head-on collision with that energy in the centre-of-mass frame, by interpolating each method's energies.", "values": [{"energy_eV": 1, "distance_Å": {"r²SCAN": 2.269, "LDA": 2.198, "PBE0": 2.303, "ωB97M-V": 2.323, "Hartree–Fock": 2.481, "MP2": 2.273, "CCSD(T)": 2.317, "ZBL": 2.842, "Kr–C": 2.254, "Molière": 2.24}, "formulas'_errors_in_%_of_r²SCAN's_distance": {"ZBL": 25.3, "Kr–C": -0.6, "Molière": -1.3}, "of_the_methods_but_Hartree–Fock": {"spread_in_%_of_r²SCAN's_distance": 5.5, "against_ZBL": "all stop the atoms closer together"}}, {"energy_eV": 3, "distance_Å": {"r²SCAN": 2.078, "LDA": 2.037, "PBE0": 2.096, "ωB97M-V": 2.106, "Hartree–Fock": 2.178, "MP2": 2.078, "CCSD(T)": 2.101, "ZBL": 2.431, "Kr–C": 1.994, "Molière": 1.997}, "formulas'_errors_in_%_of_r²SCAN's_distance": {"ZBL": 17.0, "Kr–C": -4.0, "Molière": -3.9}, "of_the_methods_but_Hartree–Fock": {"spread_in_%_of_r²SCAN's_distance": 3.3, "against_ZBL": "all stop the atoms closer together"}}, {"energy_eV": 10, "distance_Å": {"r²SCAN": 1.822, "LDA": 1.801, "PBE0": 1.829, "ωB97M-V": 1.833, "Hartree–Fock": 1.862, "MP2": 1.818, "CCSD(T)": 1.83, "ZBL": 2.007, "Kr–C": 1.714, "Molière": 1.735}, "formulas'_errors_in_%_of_r²SCAN's_distance": {"ZBL": 10.1, "Kr–C": -5.9, "Molière": -4.8}, "of_the_methods_but_Hartree–Fock": {"spread_in_%_of_r²SCAN's_distance": 1.8, "against_ZBL": "all stop the atoms closer together"}}, {"energy_eV": 30, "distance_Å": {"r²SCAN": 1.568, "LDA": 1.557, "PBE0": 1.571, "ωB97M-V": 1.573, "Hartree–Fock": 1.583, "MP2": 1.566, "CCSD(T)": 1.572, "ZBL": 1.653, "Kr–C": 1.464, "Molière": 1.5}, "formulas'_errors_in_%_of_r²SCAN's_distance": {"ZBL": 5.4, "Kr–C": -6.6, "Molière": -4.4}, "of_the_methods_but_Hartree–Fock": {"spread_in_%_of_r²SCAN's_distance": 1.0, "against_ZBL": "all stop the atoms closer together"}}, {"energy_eV": 100, "distance_Å": {"r²SCAN": 1.283, "LDA": 1.278, "PBE0": 1.283, "ωB97M-V": 1.285, "Hartree–Fock": 1.29, "MP2": 1.283, "CCSD(T)": 1.286, "ZBL": 1.31, "Kr–C": 1.199, "Molière": 1.248}, "formulas'_errors_in_%_of_r²SCAN's_distance": {"ZBL": 2.2, "Kr–C": -6.5, "Molière": -2.7}, "of_the_methods_but_Hartree–Fock": {"spread_in_%_of_r²SCAN's_distance": 0.6, "against_ZBL": "all stop the atoms closer together"}}, {"energy_eV": 300, "distance_Å": {"r²SCAN": 1.022, "LDA": 1.019, "PBE0": 1.022, "ωB97M-V": 1.023, "Hartree–Fock": 1.026, "MP2": 1.023, "CCSD(T)": 1.024, "ZBL": 1.038, "Kr–C": 0.968, "Molière": 1.026}, "formulas'_errors_in_%_of_r²SCAN's_distance": {"ZBL": 1.6, "Kr–C": -5.3, "Molière": 0.4}, "of_the_methods_but_Hartree–Fock": {"spread_in_%_of_r²SCAN's_distance": 0.5, "against_ZBL": "all stop the atoms closer together"}}, {"energy_eV": 1000, "distance_Å": {"r²SCAN": 0.764, "LDA": 0.762, "PBE0": 0.764, "ωB97M-V": 0.764, "Hartree–Fock": 0.766, "ZBL": 0.779, "Kr–C": 0.733, "Molière": 0.793}, "formulas'_errors_in_%_of_r²SCAN's_distance": {"ZBL": 1.9, "Kr–C": -4.0, "Molière": 3.8}, "of_the_methods_but_Hartree–Fock": {"spread_in_%_of_r²SCAN's_distance": 0.2, "against_ZBL": "all stop the atoms closer together"}}, {"energy_eV": 3000, "distance_Å": {"r²SCAN": 0.562, "LDA": 0.561, "PBE0": 0.562, "ωB97M-V": 0.562, "Hartree–Fock": 0.562, "ZBL": 0.575, "Kr–C": 0.545, "Molière": 0.594}, "formulas'_errors_in_%_of_r²SCAN's_distance": {"ZBL": 2.4, "Kr–C": -3.0, "Molière": 5.7}, "of_the_methods_but_Hartree–Fock": {"spread_in_%_of_r²SCAN's_distance": 0.1, "against_ZBL": "all stop the atoms closer together"}}]}, "momentum_transfer_cross_section": {"about": "The classical scattering integral of 1 − cos θ over the impact area, at that energy in the centre-of-mass frame, by our own quadrature. A calculated curve counts only where it's positive, so the pair's attraction is left out. The nuclear stopping is the energy that the moving atom loses to one at rest, integrated over the impact area, and so is that area times half its loss in a head-on collision. It's for the elements' mean masses, and leaves out electronic stopping.", "values": [{"energy_eV": 100, "area_Å²": {"r²SCAN": 5.86, "LDA": 5.81, "PBE0": 5.86, "ωB97M-V": 5.88, "Hartree–Fock": 5.9, "MP2": 5.85, "CCSD(T)": 5.88, "ZBL": 6.18, "Kr–C": 5.08, "Molière": 5.45}, "formulas'_errors_in_%_of_r²SCAN's_area": {"ZBL": 5.5, "Kr–C": -13.2, "Molière": -7.0}, "nuclear_stopping": {"In on Hg": {"energy_in_the_laboratory_eV": 157, "eV_Å²": {"r²SCAN": 427.0, "ZBL": 450.0}}, "Hg on In": {"energy_in_the_laboratory_eV": 275, "eV_Å²": {"r²SCAN": 745.0, "ZBL": 787.0}}}}, {"energy_eV": 300, "area_Å²": {"r²SCAN": 3.85, "LDA": 3.82, "PBE0": 3.85, "ωB97M-V": 3.85, "Hartree–Fock": 3.88, "MP2": 3.86, "CCSD(T)": 3.86, "ZBL": 3.94, "Kr–C": 3.39, "Molière": 3.76}, "formulas'_errors_in_%_of_r²SCAN's_area": {"ZBL": 2.5, "Kr–C": -11.8, "Molière": -2.2}, "nuclear_stopping": {"In on Hg": {"energy_in_the_laboratory_eV": 472, "eV_Å²": {"r²SCAN": 840.0, "ZBL": 861.0}}, "Hg on In": {"energy_in_the_laboratory_eV": 824, "eV_Å²": {"r²SCAN": 1470.0, "ZBL": 1500.0}}}}, {"energy_eV": 1000, "area_Å²": {"r²SCAN": 2.21, "LDA": 2.2, "PBE0": 2.21, "ωB97M-V": 2.21, "Hartree–Fock": 2.22, "ZBL": 2.28, "Kr–C": 2.02, "Molière": 2.33}, "formulas'_errors_in_%_of_r²SCAN's_area": {"ZBL": 3.3, "Kr–C": -8.7, "Molière": 5.4}, "nuclear_stopping": {"In on Hg": {"energy_in_the_laboratory_eV": 1572, "eV_Å²": {"r²SCAN": 1610.0, "ZBL": 1660.0}}, "Hg on In": {"energy_in_the_laboratory_eV": 2747, "eV_Å²": {"r²SCAN": 2810.0, "ZBL": 2900.0}}}}, {"energy_eV": 3000, "area_Å²": {"r²SCAN": 1.24, "LDA": 1.24, "PBE0": 1.24, "ωB97M-V": 1.24, "Hartree–Fock": 1.24, "ZBL": 1.29, "Kr–C": 1.15, "Molière": 1.37}, "formulas'_errors_in_%_of_r²SCAN's_area": {"ZBL": 3.9, "Kr–C": -7.0, "Molière": 10.1}, "nuclear_stopping": {"In on Hg": {"energy_in_the_laboratory_eV": 4717, "eV_Å²": {"r²SCAN": 2710.0, "ZBL": 2810.0}}, "Hg on In": {"energy_in_the_laboratory_eV": 8241, "eV_Å²": {"r²SCAN": 4730.0, "ZBL": 4920.0}}}}]}, "electronic_states": {"about": "In r²SCAN. The screening is the energy as a share of the bare nuclei's repulsion. The spin is the excess of electrons with one spin over those with the other, or 2S. Where S² is well over S(S + 1), the determinant mixes several spin states, and its spin needn't be the true ground state's. Other methods' spins are given where their lowest configuration's differs. A dipole is positive if the second atom's end is. The next configuration's energy is over the lowest's, and is given only where one that was run lies within 1 eV. It has to differ in its numbers of σ, π, δ or φ electrons, or of doubly filled orbitals.", "values": [{"distance_Å": 0.4, "screening": 0.0607, "electrons": "45 σ, 52 π, 24 δ, 8 φ", "spin": 1, "S²": 0.76, "highest_filled_level_eV": -3.11, "dipole_D": 1.0, "next_configuration_eV": 0.81, "starts_tried": 8}, {"distance_Å": 0.45, "screening": 0.0477, "electrons": "45 σ, 52 π, 24 δ, 8 φ", "spin": 1, "S²": 0.75, "highest_filled_level_eV": -6.03, "dipole_D": -0.53, "starts_tried": 9}, {"distance_Å": 0.5, "screening": 0.0383, "electrons": "45 σ, 52 π, 24 δ, 8 φ", "spin": 1, "S²": 0.76, "highest_filled_level_eV": -4.97, "dipole_D": -0.76, "next_configuration_eV": 0.55, "starts_tried": 9}, {"distance_Å": 0.6, "screening": 0.0257, "electrons": "46 σ, 53 π, 24 δ, 6 φ", "spin": 1, "S²": 1.76, "highest_filled_level_eV": -2.53, "dipole_D": 0.01, "spin_in_other_methods": {"LDA": 3, "PBE0": 3, "ωB97M-V": 3, "Hartree–Fock": 3}, "next_configuration_eV": 0.54, "starts_tried": 24}, {"distance_Å": 0.7, "screening": 0.0174, "electrons": "46 σ, 55 π, 24 δ, 4 φ", "spin": 1, "S²": 0.75, "highest_filled_level_eV": -3.23, "dipole_D": -0.57, "starts_tried": 17}, {"distance_Å": 0.8, "screening": 0.0118, "electrons": "46 σ, 55 π, 24 δ, 4 φ", "spin": 1, "S²": 0.75, "highest_filled_level_eV": -4.34, "dipole_D": -0.84, "starts_tried": 8}, {"distance_Å": 0.9, "screening": 0.00824, "electrons": "46 σ, 55 π, 24 δ, 4 φ", "spin": 1, "S²": 0.75, "highest_filled_level_eV": -6.19, "dipole_D": -0.25, "starts_tried": 6}, {"distance_Å": 1.0, "screening": 0.00585, "electrons": "46 σ, 55 π, 24 δ, 4 φ", "spin": 1, "S²": 0.76, "highest_filled_level_eV": -6.41, "dipole_D": 0.11, "next_configuration_eV": 0.68, "starts_tried": 6}, {"distance_Å": 1.1, "screening": 0.00419, "electrons": "46 σ, 55 π, 24 δ, 4 φ", "spin": 1, "S²": 0.76, "highest_filled_level_eV": -5.55, "dipole_D": 0.45, "starts_tried": 9}, {"distance_Å": 1.2, "screening": 0.00302, "electrons": "47 σ, 54 π, 24 δ, 4 φ", "spin": 3, "S²": 3.76, "highest_filled_level_eV": -4.54, "dipole_D": -0.6, "spin_in_other_methods": {"LDA": 1, "ωB97M-V": 1}, "next_configuration_eV": 0.13, "starts_tried": 14}, {"distance_Å": 1.3, "screening": 0.00214, "electrons": "47 σ, 54 π, 24 δ, 4 φ", "spin": 3, "S²": 3.76, "highest_filled_level_eV": -5.37, "dipole_D": -0.49, "starts_tried": 11}, {"distance_Å": 1.4, "screening": 0.00151, "electrons": "47 σ, 54 π, 24 δ, 4 φ", "spin": 3, "S²": 3.76, "highest_filled_level_eV": -4.97, "dipole_D": -0.43, "next_configuration_eV": 0.44, "starts_tried": 12}, {"distance_Å": 1.5, "screening": 0.00107, "electrons": "48 σ, 53 π, 24 δ, 4 φ", "spin": 1, "S²": 0.76, "highest_filled_level_eV": -4.63, "dipole_D": 0.04, "spin_in_other_methods": {"Hartree–Fock": 3}, "next_configuration_eV": 0.15, "starts_tried": 12}, {"distance_Å": 1.6, "screening": 0.000742, "electrons": "48 σ, 53 π, 24 δ, 4 φ", "spin": 1, "S²": 0.76, "highest_filled_level_eV": -4.38, "dipole_D": 0.17, "spin_in_other_methods": {"Hartree–Fock": 3}, "next_configuration_eV": 0.57, "starts_tried": 10}, {"distance_Å": 1.8, "screening": 0.000351, "electrons": "48 σ, 53 π, 24 δ, 4 φ", "spin": 1, "S²": 0.76, "highest_filled_level_eV": -4.06, "dipole_D": 0.29, "starts_tried": 10}, {"distance_Å": 2.0, "screening": 0.000156, "electrons": "48 σ, 53 π, 24 δ, 4 φ", "spin": 1, "S²": 0.76, "highest_filled_level_eV": -3.84, "dipole_D": 0.31, "starts_tried": 11}, {"distance_Å": 2.2, "screening": 6.02e-05, "electrons": "48 σ, 53 π, 24 δ, 4 φ", "spin": 1, "S²": 0.76, "highest_filled_level_eV": -3.67, "dipole_D": 0.29, "starts_tried": 11}, {"distance_Å": 2.4, "screening": 1.39e-05, "electrons": "48 σ, 53 π, 24 δ, 4 φ", "spin": 1, "S²": 0.76, "highest_filled_level_eV": -3.53, "dipole_D": 0.25, "next_configuration_eV": 0.86, "starts_tried": 10}, {"distance_Å": 2.6, "screening": -6.92e-06, "electrons": "48 σ, 53 π, 24 δ, 4 φ", "spin": 1, "S²": 0.76, "highest_filled_level_eV": -3.41, "dipole_D": 0.22, "next_configuration_eV": 0.62, "starts_tried": 9}, {"distance_Å": 2.8, "screening": -1.49e-05, "electrons": "48 σ, 53 π, 24 δ, 4 φ", "spin": 1, "S²": 0.76, "highest_filled_level_eV": -3.31, "dipole_D": 0.22, "next_configuration_eV": 0.43, "starts_tried": 6}]}, "convergence_with_the_basis": [{"distance_Å": 0.6, "r²SCAN_eV": {"double_zeta": 2451.5, "triple_zeta": 2418.1, "quadruple_zeta": 2406.3}, "triple_over_quadruple_in_%": 0.5}, {"distance_Å": 1.0, "r²SCAN_eV": {"double_zeta": 336.9, "triple_zeta": 330.2, "quadruple_zeta": 328.3}, "triple_over_quadruple_in_%": 0.6}, {"distance_Å": 1.6, "r²SCAN_eV": {"double_zeta": 26.63, "triple_zeta": 26.19, "quadruple_zeta": 26.08}, "triple_over_quadruple_in_%": 0.4}, {"distance_Å": 2.0, "r²SCAN_eV": {"double_zeta": 4.551, "triple_zeta": 4.413, "quadruple_zeta": 4.381}, "triple_over_quadruple_in_%": 0.7}], "against_VASP": {"about": "How close VASP's PAW files can come. These are other runs than those above: r²SCAN without spin and with Fermi smearing of 0.3 eV, for the pair and its atoms, so that both codes treat spin and occupations alike. The values are free energies. VASP had its PBE-made files, a cubic box of 11 Å and the stated cutoff. Its error is against PySCF with all electrons, and includes those of its frozen cores, its overlapping spheres, its cutoff and its box, and that of PySCF's basis. The box's reached 3.5% in tests with Cs, at 3 eV. VASP's error is given as a percentage only where the all-electron repulsion is over 3 eV. A null is a run that didn't converge or finish, as VASP's may not where its spheres overlap far.", "values": [{"distance_Å": 1.1, "all_electrons_eV": 215.2, "VASP_eV": {"In and Hg at 400 eV": 47.82, "In_d and Hg at 400 eV": 128.9, "In_sv_GW and Hg_sv_GW at 900 eV": 223.8}, "error_in_%": {"In and Hg at 400 eV": -77.8, "In_d and Hg at 400 eV": -40.1, "In_sv_GW and Hg_sv_GW at 900 eV": 4.0}}, {"distance_Å": 1.2, "all_electrons_eV": 142.1, "VASP_eV": {"In and Hg at 400 eV": 36.28, "In_d and Hg at 400 eV": 88.98, "In_sv_GW and Hg_sv_GW at 900 eV": 144.4}, "error_in_%": {"In and Hg at 400 eV": -74.5, "In_d and Hg at 400 eV": -37.4, "In_sv_GW and Hg_sv_GW at 900 eV": 1.6}}, {"distance_Å": 1.3, "all_electrons_eV": 93.6, "VASP_eV": {"In and Hg at 400 eV": 28.15, "In_d and Hg at 400 eV": 62.56, "In_sv_GW and Hg_sv_GW at 900 eV": 94.18}, "error_in_%": {"In and Hg at 400 eV": -69.9, "In_d and Hg at 400 eV": -33.2, "In_sv_GW and Hg_sv_GW at 900 eV": 0.6}}, {"distance_Å": 1.4, "all_electrons_eV": 61.34, "VASP_eV": {"In and Hg at 400 eV": 22.13, "In_d and Hg at 400 eV": 44.48, "In_sv_GW and Hg_sv_GW at 900 eV": 61.64}, "error_in_%": {"In and Hg at 400 eV": -63.9, "In_d and Hg at 400 eV": -27.5, "In_sv_GW and Hg_sv_GW at 900 eV": 0.5}}, {"distance_Å": 1.5, "all_electrons_eV": 40.12, "VASP_eV": {"In and Hg at 400 eV": 17.42, "In_d and Hg at 400 eV": 31.65, "In_sv_GW and Hg_sv_GW at 900 eV": 40.29}, "error_in_%": {"In and Hg at 400 eV": -56.6, "In_d and Hg at 400 eV": -21.1, "In_sv_GW and Hg_sv_GW at 900 eV": 0.4}}, {"distance_Å": 1.6, "all_electrons_eV": 26.2, "VASP_eV": {"In and Hg at 400 eV": 13.57, "In_d and Hg at 400 eV": 22.36, "In_sv_GW and Hg_sv_GW at 900 eV": 26.31}, "error_in_%": {"In and Hg at 400 eV": -48.2, "In_d and Hg at 400 eV": -14.7, "In_sv_GW and Hg_sv_GW at 900 eV": 0.4}}, {"distance_Å": 1.8, "all_electrons_eV": 11.02, "VASP_eV": {"In and Hg at 400 eV": 7.723, "In_d and Hg at 400 eV": 10.64, "In_sv_GW and Hg_sv_GW at 900 eV": 11.09}, "error_in_%": {"In and Hg at 400 eV": -29.9, "In_d and Hg at 400 eV": -3.5, "In_sv_GW and Hg_sv_GW at 900 eV": 0.6}}, {"distance_Å": 2.0, "all_electrons_eV": 4.416, "VASP_eV": {"In and Hg at 400 eV": 3.85, "In_d and Hg at 400 eV": 4.566, "In_sv_GW and Hg_sv_GW at 900 eV": 4.439}, "error_in_%": {"In and Hg at 400 eV": -12.8, "In_d and Hg at 400 eV": 3.4, "In_sv_GW and Hg_sv_GW at 900 eV": 0.5}}, {"distance_Å": 2.2, "all_electrons_eV": 1.545, "VASP_eV": {"In and Hg at 400 eV": 1.545, "In_d and Hg at 400 eV": 1.641, "In_sv_GW and Hg_sv_GW at 900 eV": 1.556}}, {"distance_Å": 2.4, "all_electrons_eV": 0.325, "VASP_eV": {"In and Hg at 400 eV": 0.362, "In_d and Hg at 400 eV": 0.371, "In_sv_GW and Hg_sv_GW at 900 eV": 0.335}}]}, "run_times": ["a free atom's levels in PySCF, in r²SCAN and then Hartree–Fock, to choose its frozen core, 2 runs (1 atoms): 3 to 8 s each on 16 vCPUs (AMD EPYC).", "all-electron runs of a free atom in PySCF: a search of its configurations in r²SCAN, and then LDA, PBE0, ωB97M-V, Hartree–Fock, MP2 and CCSD(T), 2 runs (1 atoms): 30 to 48 s each on 16 vCPUs (AMD EPYC, Intel Xeon).", "all-electron runs of the pair at each distance in PySCF: a search of its configurations in r²SCAN, and then LDA, PBE0, ωB97M-V, Hartree–Fock, MP2 and CCSD(T) (2 atoms): 6,747 s on 32 vCPUs (Intel Xeon).", "a search of the pair's configurations, in all-electron Hartree–Fock in PySCF (2 atoms): 1,830 s on 32 vCPUs (AMD EPYC).", "all-electron r²SCAN single points without spin in PySCF, of the pair and its atoms (2 atoms): 354 s on 16 vCPUs (AMD EPYC)."]}